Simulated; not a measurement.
{"material": "amorphous Si₂₆As₁₄Ge₁₂Te₄₈", "nominal_atomic_percent": {"As": 14.0, "Ge": 12.0, "Si": 26.0, "Te": 48.0}, "how_its_cells_were_made": "A learned potential (a NEP) cooled 6 melts of about 100 atoms (starting temperature 1200 K) at 0.7 K/ps, under 0.3 GPa, and another, PET-MAD, annealed them. VASP, in r²SCAN+rVV10 without spin, then relaxed each glass's atoms and volume at 0 K. The melts were cooled under a load, which was chosen to bring six trial glasses near their measured densities. So fast a quench leaves more disorder than a real glass has, and the composition may really crystallise or unmix.", "cell": "Number 1 of 6. One cell's values scatter about the glass's.", "atoms_in_the_cell": {"As": 14, "Ge": 12, "Si": 26, "Te": 48}, "structure": {"method": "A learned potential's quench, last relaxed in r²SCAN+rVV10 by our DFT code.", "cubic_cell_side_angstrom": 14.831, "positions_angstrom": {"As": [[12.48, 5.29, 2.19], [0.89, 7.56, 2.2], [0.17, 1.13, 9.59], [10.16, 8.21, 4.04], [13.19, 6.74, 12.44], [6.41, 13.47, 9.61], [6.63, 5.02, 11.54], [0.1, 0.64, 2.02], [11.39, 1.43, 2.67], [10.51, 4.59, 5.08], [1.52, 13.82, 9.82], [8.03, 12.28, 2.12], [9.28, 0.91, 13.07], [5.76, 3.65, 5.27]], "Ge": [[8.15, 12.53, 5.5], [13.78, 9.24, 9.84], [12.99, 1.64, 0.64], [7.73, 12.16, 12.8], [11.57, 9.66, 2.6], [10.65, 4.79, 11.08], [3.97, 8.59, 4.17], [2.49, 12.14, 4.91], [8.51, 4.79, 3.48], [4.61, 2.87, 8.69], [2.67, 7.27, 10.84], [1.05, 14.38, 0.06]], "Si": [[14.32, 5.55, 10.66], [5.87, 11.89, 11.29], [6.36, 0.5, 11.08], [2.82, 3.02, 3.28], [8.79, 13.24, 9.55], [3.31, 12.16, 2.61], [4.64, 5.5, 6.26], [0.04, 8.63, 4.16], [6.57, 2.71, 7.28], [14.2, 8.87, 12.24], [14.31, 14.24, 13.08], [2.73, 6.73, 3.42], [8.48, 3.95, 10.5], [1.7, 2.24, 1.37], [5.09, 14.75, 5.06], [9.08, 3.0, 14.15], [11.1, 7.11, 11.37], [12.06, 3.47, 3.67], [0.08, 13.12, 8.0], [11.7, 6.41, 4.14], [14.81, 5.37, 2.38], [0.92, 4.09, 4.14], [8.4, 1.65, 10.96], [7.38, 7.3, 11.63], [3.98, 2.03, 5.14], [5.44, 9.73, 10.51]], "Te": [[8.43, 4.29, 8.0], [11.25, 4.11, 13.56], [7.65, 10.66, 0.1], [4.29, 9.9, 2.0], [13.89, 1.56, 11.92], [1.67, 11.93, 0.74], [5.86, 7.66, 5.67], [4.15, 12.66, 12.85], [4.4, 12.8, 6.53], [12.31, 13.97, 14.54], [12.88, 10.45, 13.73], [2.58, 2.02, 7.25], [10.74, 12.18, 2.26], [10.78, 12.48, 5.14], [0.02, 12.39, 11.47], [6.77, 14.6, 13.55], [4.21, 5.0, 2.4], [2.01, 9.6, 5.7], [0.5, 13.68, 5.55], [14.05, 10.77, 7.68], [9.38, 11.58, 7.74], [11.31, 8.54, 9.33], [8.96, 7.04, 2.04], [10.02, 12.39, 11.59], [12.08, 8.26, 0.47], [9.08, 2.44, 1.86], [1.7, 8.73, 12.95], [13.75, 10.75, 3.56], [9.65, 0.74, 8.99], [4.2, 1.83, 11.04], [3.37, 9.82, 9.21], [5.39, 8.42, 12.73], [0.8, 4.34, 0.23], [9.37, 7.86, 13.07], [7.33, 0.46, 6.25], [13.05, 14.77, 8.23], [6.95, 4.36, 14.09], [2.08, 5.81, 5.76], [7.38, 8.47, 9.4], [7.46, 10.49, 3.89], [0.53, 7.25, 9.05], [3.11, 1.12, 14.45], [13.53, 7.17, 5.76], [12.58, 4.1, 9.45], [1.56, 4.52, 11.44], [14.0, 2.7, 5.21], [4.5, 5.5, 8.77], [4.95, 14.11, 2.57]]}}, "density": {"method": "The volume that VASP's r²SCAN+rVV10 gave after the learned potential's quench.", "known_error": "It was about 4% under the measured density in 32 chalcogenide glasses and films.", "g_per_cm3": 4.47}, "thermal_conductivity": {"method": "Calculated by the harmonic theory of Allen and Feldman, in r²SCAN+rVV10 without spin, by our plane-wave PAW DFT code. That relaxed the cell's atoms again at its volume, to 0.003 eV/Å, and found its force constants by perturbation theory, at 300 eV and Γ. They were interpolated to 4×4×4 wavevectors, with the long-ranged forces of the Born charges. A mode's diffusivity sums its couplings to the others by the heat flux, and we gave that sum's delta function a Gaussian's standard deviation of 0.4 meV, which is four spacings of the lower half of the modes. The modes have Bose–Einstein statistics, and the structure is frozen at every temperature. Anharmonicity, the long free paths of sound waves, any electrons' heat and a film's interfaces are left out.", "known_error": "It usually reads low, and it failed its check on changes. For about 35 chalcogenide glasses and films at room temperature, it gave a median of about 0.75 of the measured value, and 0.6 to 1.15 for eight in ten. Most bulk selenides read about 0.7, as did Ge₂Sb₂Te₅, the best-measured film, while one laboratory's films and two Te-rich glasses mostly read high. It followed the changes among bulk Ge–Ga–Se glasses, but among like tellurides it did worse than assuming none. Other temperatures are unchecked, and many such glasses soften or crystallise below 600 K.", "at_300_k_w_per_m_k": 0.121, "along_x_y_and_z_at_300_k_w_per_m_k": [0.111, 0.146, 0.105], "by_temperature_w_per_m_k": {"100 K": 0.11, "150 K": 0.116, "200 K": 0.119, "250 K": 0.12, "300 K": 0.121, "400 K": 0.122, "500 K": 0.122, "600 K": 0.122}}, "dielectric_response": {"method": "Perturbation theory in r²SCAN+rVV10 by our DFT code, on one shifted k-point, with the ions' part from the harmonic modes at Γ. One soft mode can dominate that part in a cell.", "known_error": "These weren't checked against measurements, and defect levels in a quenched cell's gap can inflate them. In 99 chalcogenide cells the electronic constant was a median 6% above that of a method in VASP, and the static one 9%.", "electronic_dielectric_constant": 10.6, "static_dielectric_constant": 14.7, "mean_born_charges_e": {"As": -0.46, "Ge": 1.52, "Si": 1.42, "Te": -1.02}}, "run_times": ["r²SCAN+rVV10 relaxation, perturbation theory with a field and Allen–Feldman sums in our DFT code (100 atoms): 1,072 s on 16 vCPUs (AMD EPYC)."]}